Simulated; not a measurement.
{"formula": "Ni2Pt2SnSi", "space_group": "P4mm", "property": "orbital make-up of the electronic states", "method": {"name": "r²SCAN, with Löwdin's projections of the states", "program": "our DFT code", "known_error": "In our tests on 61 crystals, our DFT code and VASP agreed within 0.05 eV on a centre and 1 point on a share nine times in ten, but another choice of orbitals often changes a share by 10 to 60% of itself, and typically moves a centre by 0.1 eV, or by 0.3 for an early metal's d and 0.7 for a metal's p."}, "notes": ["Our DFT code projects the states on free atoms' orbitals, made orthogonal by Löwdin's method, and our own script averages over energy, so counts and shares are approximate.", "A shell's centre is the mean energy of the middle 80% of its filled states, over all its element's atoms, and its marks are the means around their 10% and 90% points. Its count includes its share of the bonds, so a formally empty shell has one too.", "Energies are from the Fermi level, and states are counted down to −12 eV, or −17 for Sn 5s, Sn 5p and Si 3p. A shell may have gaps between its marks, so its centre is a mean and needn't be a level. Weight in a distant band can pull a mark far out, and the centre too.", "Densities of states are of both spins, and are converged to about 5%, except beside narrow peaks and in dips. Those at the Fermi level are averaged over about 0.1 eV, so beside a steep edge they take in its tail.", "The rest of the states lies in shells that aren't named, such as most elements' outer s, or in no orbital, as between the atoms. Most metals' empty p shells aren't projected on, so their neighbours' counts and shares take in part of that weight.", "These states are calculated without spin–orbit coupling, which would split Pt 5d and Sn 5p."], "structure": {"cell": {"a": 3.647, "c": 6.473}, "sites": [["Ni", "2c", 0.5, 0, 0], ["Pt", "1a", 0, 0, 0.3092], ["Pt", "1b", 0.5, 0.5, 0.5718], ["Sn", "1a", 0, 0, 0.7212], ["Si", "1b", 0.5, 0.5, 0.2134]], "relaxed_in": "r²SCAN", "starting_structure": "a calculated one from the Open Quantum Materials Database"}, "values": {"filled_shells": {"Ni 3d": {"electrons_per_atom": 8.9, "centre_eV": -2.4, "lower_mark_eV": -4.4, "upper_mark_eV": -1.3}, "Pt 5d": {"electrons_per_atom": 9.1, "centre_eV": -4.12, "lower_mark_eV": -6.4, "upper_mark_eV": -2.1}, "Sn 5s": {"electrons_per_atom": 1.4, "centre_eV": -9.02, "lower_mark_eV": -10.9, "upper_mark_eV": -3.6}, "Sn 5p": {"electrons_per_atom": 2.9, "centre_eV": -4.74, "lower_mark_eV": -7.8, "upper_mark_eV": -1.6}, "Si 3p": {"electrons_per_atom": 2.9, "centre_eV": -5.47, "lower_mark_eV": -7.7, "upper_mark_eV": -2.1}}, "states_at_the_fermi_level_per_eV_per_atom": 0.24, "mean_states_per_eV_per_atom_in_ranges_from_the_fermi_level": {"−1.5 to 0 eV": 0.55, "−0.3 to 0 eV": 0.12, "0 to 0.3 eV": 0.42, "0 to 1.5 eV": 0.43}, "shares_at_the_fermi_level_percent": {"Ni 3d": 35, "Pt 5d": 20, "Si 3p": 13, "Sn 5p": 10, "Sn 5s": 2, "the rest": 21}, "states_at_the_fermi_level_per_eV_per_atom_of_its_element": {"Ni 3d": 0.25, "Pt 5d": 0.14, "Sn 5s": 0.031, "Sn 5p": 0.14, "Si 3p": 0.19}}, "ground_state": {"method": "r²SCAN", "program": "our DFT code", "energy_above_hull_meV_per_atom": 118, "magnetic_order": "none"}, "notes_on_the_results": {"notes": ["Within 1.5 eV of the Fermi level the density of states, per eV and atom and averaged over about 0.1 eV, is highest (1.74) at −1.40 eV. Within 1.5 eV of the Fermi level it is lowest (0.094) at −0.25 eV."]}, "run_times": {"this_property": ["Our DFT code, r²SCAN single point with density of states (6 atoms, 600 k-points, 3,240-point k-mesh for the density of states): 2.1 min on 4 vCPUs (Intel Xeon)."]}}